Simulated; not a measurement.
{"formula": "La3Pt2Ga3", "space_group": "Cmcm", "property": "relaxed structure and formation energy", "method": {"name": "r²SCAN", "program": "dft", "known_error": "On alloys and other crystals with few anions or none in our tests, it missed measured formation enthalpies by 0.05 eV per atom and volumes by 1.5% on average. Its competing phases and elements may have used any of our builds. Put on one zero, their energies agreed within 0.13 meV per atom in nine of ten, but about one magnetic run in fifty ended in another state."}, "notes": ["DFT took every step of the relaxation. No distortion of lower symmetry was looked for, except any that an order of spins or orbitals brings, so the crystal may be unstable against one.", "The values with spin–orbit coupling rest on a further run, with no atom moved. All the others leave it out.", "The hull is built from a list of measured and predicted phases of these elements, in the same method. Most of those were relaxed by a learned potential and then loosely by DFT, which in a few left the potential's cell as it was.", "In our tests the cohesive energies of 22 transition metals missed by 0.4 eV per atom on average, and a compound carries its elements' errors in proportion.", "The states at the Fermi level are averaged over about 0.1 eV.", "A label such as La1 counts that element's sites, in the structure's order.", "The formation energy is relative to double hcp La, fcc Pt and α-Ga.", "Our list of phases has no other structure of this formula, so none was compared."], "caution": "Some of these results are doubtful; see the notes after them.", "structure": {"cell": {"a": 4.317, "b": 11.356, "c": 15.96}, "sites": [["La", "4c", 0, 0.087, 0.25], ["La", "8f", 0, 0.3561, 0.093], ["Pt", "8f", 0, 0.3445, 0.6195], ["Ga", "4c", 0, 0.7995, 0.25], ["Ga", "8f", 0, 0.0761, 0.0536]], "relaxed_in": "r²SCAN", "before_relaxation": {"source": "a calculated one from the Alexandria database", "space_group": "Cmcm", "cell": {"a": 4.556, "b": 10.622, "c": 15.562}, "sites": [["La", "4c", 0, 0.1324, 0.25], ["La", "8f", 0, 0.4098, 0.1063], ["Pt", "8f", 0, 0.3015, 0.6059], ["Ga", "4c", 0, 0.8367, 0.25], ["Ga", "8f", 0, 0.1246, 0.0368]]}}, "values": {"formation_energy_eV_per_atom": -0.995, "energy_above_hull_meV_per_atom": 52, "cohesive_energy_eV_per_atom": 4.95, "band_gap_eV": 0.0, "states_at_fermi_level_per_eV_per_atom": 0.66, "unenhanced_sommerfeld_coefficient_mJ_per_K2_per_mol_of_atoms": 1.56, "density_g_per_cm3": 8.63, "volume_Å3_per_atom": 24.45, "magnetic_order": "none", "formation_energy_with_spin_orbit_eV_per_atom": -0.986, "band_gap_with_spin_orbit_eV": 0.0, "states_at_fermi_level_with_spin_orbit_per_eV_per_atom": 0.7, "dimensions_of_bonding": 3, "is_polar": false, "nearest_neighbours_Å": {"Ga–Ga": 2.43, "Pt–Ga": 2.56, "La–Pt": 3.1}, "neighbours": {"La1": "4 Pt at 3.10 Å, 5 Ga (2 at 3.14, 2 at 3.24 and 1 at 3.26 Å) and 2 La at 3.95 Å", "La2": "4 Pt (2 at 3.17, 1 at 3.39 and 1 at 3.43 Å), 7 Ga at 3.24 to 3.37 Å and 1 La at 3.95 Å", "Pt": "3 Ga (2 at 2.56 and 1 at 2.65 Å) and 6 La at 3.10 to 3.43 Å", "Ga1": "2 Pt at 2.65 Å (104° apart) and 7 La (2 at 3.24, 1 at 3.26 and 4 at 3.37 Å)", "Ga2": "1 Ga at 2.43 Å, 2 Pt at 2.56 Å and 6 La at 3.14 to 3.36 Å"}, "lowest_mixture_of_other_formulas": [{"formula": "LaGa2", "space_group": "P6/mmm", "share_of_atoms": 0.375, "formation_energy_eV_per_atom": -0.819, "structure_is_from": "the Materials Project"}, {"formula": "LaPtGa", "space_group": "Pnma", "share_of_atoms": 0.375, "formation_energy_eV_per_atom": -1.123, "structure_is_from": "the Materials Project"}, {"formula": "LaPt", "space_group": "Cmcm", "share_of_atoms": 0.25, "formation_energy_eV_per_atom": -1.273, "structure_is_from": "the Materials Project"}], "energy_above_that_mixture_meV_per_atom": 52}, "notes_on_the_results": {"notes": ["The crystal's relaxation moved far from the starting structure.", "Started from a learned potential's guess instead, DFT relaxes the crystal into another form, which isn't clearly lower.", "No lower state came from starting with parallel or opposed spins."]}, "run_times": {"relaxation_and_ground_state": ["The learned potential PET-MAD, first guess at the structure, which DFT may not use (16 atoms): 11 s on 4 vCPUs (AMD EPYC).", "r²SCAN single point, 4 runs (16 atoms): from 30 s (96 k-points, light settings) to 88 s (30 k-points, spin-polarised) on 4 vCPUs (Intel Xeon), summing to 4.0 min.", "r²SCAN single point, 18 runs: from 16 s (16 atoms, 96 k-points, spin-polarised, light settings) to 51 s (32 atoms, 48 k-points, spin-polarised, light settings) on 16 vCPUs (Intel Xeon), summing to 8.7 min.", "r²SCAN relaxation, 4 runs (16 atoms): from 15 s (40 k-points, 4 steps) to 76 s (120 k-points, 13 steps) on 16 vCPUs (Intel Xeon), summing to 2.5 min.", "r²SCAN single point with band energies (16 atoms, 120 k-points, bands at 130 k-points): 27 s on 16 vCPUs (Intel Xeon).", "r²SCAN single point with density of states (16 atoms, 54 k-points, 432-point k-mesh for the density of states): 15 s on 16 vCPUs (Intel Xeon).", "r²SCAN+SOC single point with density of states (16 atoms, 54 k-points, 432-point k-mesh for the density of states): 83 s on 16 vCPUs (Intel Xeon).", "Together these used 3.8 vCPU-hours."]}}